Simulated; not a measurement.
{"guest": "Hf", "face": "δ-Ni₂Si(100)", "about": "Hf in place of Si, from the face inwards. That bears on whether it gathers at the face of a growing film of Ni2Si, or is buried in it. The face was cut from the crystal with a = 5.02, b = 3.71, c = 7.04 Å, with Ni outermost.", "method": "Plane-wave PAW DFT in VASP 6.6.1, with its usual datasets at 450 eV. rev-vdW-DF2 made the structures, from the proposals of the learned potential PET-MAD. RPBE, BEEF-vdW and r²SCAN+rVV10 are single points on those, with all lengths scaled to each one's own lattice. The face is an ideal one, in a small cell with no other defect, and energies are electronic unless they say otherwise. The slab is Ni40Si20, 11.9 Å thick with its lowest 24 atoms held, in a cell of 0.52 nm² by 25.6 Å. Its k-mesh is 3×3 for structures and 4×5 shifted for energies, which are extrapolated from a Gaussian smearing of 0.2 eV, and have a dipole correction. The slab's runs have no spin, and each state was tested for a magnet from one start in rev-vdW-DF2. As the clean slab relaxed, an atom moved by 0.44 Å from the ideal cut. Against rev-vdW-DF2's, lengths are +1.2% in RPBE, +0.7% in BEEF-vdW, -0.9% in r²SCAN+rVV10. The guest is counted from solid Hf, and the atom that it replaces from solid Si, which needn't be in equilibrium with this compound.", "search": "One Si atom was replaced in each of 3 of its planes. At each site, PET-MAD relaxed 32 starts up to 1.5 Å off the site, and DFT the lowest one or two that stayed within 2.4 Å of it and left the other atoms on theirs. Any structure in which whole planes of the film had slid was set aside, even if lower, since these values are for the unfaulted film. The guest may be lower between the atoms, on top of the face, or where a neighbour has filled the site, none of which is sought here, and nor is any barrier.", "known_errors": ["Our check against measurements, mostly quoted ones, had only lone atoms in pure metals, with no halogen and only two on a lattice site. It added the interstitials' zero-point energies. For the deepest H's energy against the enthalpy of solution in the bulk, in 14 cases (H), rev-vdW-DF2 was off by a mean 0.11 eV (24% of their mean size), and by 21% in the changes between them, which met our mark. The first figure is 42% in RPBE, 52% in BEEF-vdW and 23% in r²SCAN+rVV10. For the face's state against the deepest, beside the enthalpy of segregation, in 15 cases (C, S, Si and H), rev-vdW-DF2 was off by a mean 0.29 eV (23% of their mean size), and by 56% in the changes between them, which missed our mark. The first figure is 25% in RPBE, 25% in BEEF-vdW and 30% in r²SCAN+rVV10. Those on a lattice site were off by 0.70 eV (50%) and 0.75 eV (79%), against measurements that we had marked beforehand as weak.", "In random samples, the differences between a case's states and tops moved by a mean 0.01 eV (1% of their mean size) and at most 0.10 eV, in 174 cases, with two more k-points each way in rev-vdW-DF2. Lone atoms' formation energies then moved by a mean 0.01 eV (1% of their mean size) and at most 0.14 eV, in 171 cases. The Bader charges' grid wasn't tested.", "Our DFT code, a second code with its own datasets, differed on the energies between states and tops by a mean 0.02 eV (1% of their mean size) and at most 0.14 eV, in 122 cases, and in r²SCAN+rVV10 by a mean 0.02 eV (1% of their mean size) and at most 0.15 eV, in 122 cases. It didn't repeat the formation energies.", "On lattice sites, a larger slab moved those differences in rev-vdW-DF2 by a mean 0.11 eV (13% of their mean size) and at most 0.53 eV, in 18 cases, and the formation energies by a mean 0.09 eV (5% of their mean size) and at most 0.59 eV, in 20 cases.", "Between the atoms, a larger slab moved those differences in rev-vdW-DF2 by a mean 0.08 eV (4% of their mean size) and at most 0.37 eV, in 9 cases, and the formation energies by a mean 0.05 eV (4% of their mean size) and at most 0.20 eV, in 9 cases.", "With three times the starts, on the same potential, 1 of 119 states and 1 of 15 tops were new or over 0.05 eV lower."], "sites": [{"site_under_the_outermost_atoms_Å": 0.6, "the_guest_lies": "in the site", "formation_energy_eV": {"rev-vdW-DF2": 0.94, "RPBE": 1.03, "BEEF-vdW": 1.02, "r²SCAN+rVV10": 1.14, "range": "0.20 eV, 19% of their mean size", "signs": "agree"}, "energy_over_that_at_3.5_Å_eV": {"rev-vdW-DF2": 0.0, "RPBE": 0.01, "BEEF-vdW": 0.0, "r²SCAN+rVV10": -0.03, "range": "0.04 eV, of values near zero", "signs": "too near zero to tell"}, "in_rev-vdW-DF2": {"move_off_the_site_Å": 0.27, "height_over_the_clean_face's_outermost_atoms_Å": -0.77, "nearest_neighbours_Å": {"Ni": [2.48, 2.48, 2.52, 2.53, 2.53, 2.55, 2.63, 2.63, 2.94]}, "bader_charge_e": 1.35, "largest_move_of_a_film_atom_Å": 0.67, "it_and_its_neighbours_Å": "Hf 0.00 0.00 -0.77; Ni 1.99 -1.48 -0.64; Ni -0.10 2.47 -0.64; Ni 2.00 1.06 -1.89; Ni -2.21 0.86 0.10; Ni -0.53 -2.31 0.10; Ni -2.21 -1.16 -1.29; Ni -1.67 1.30 -2.34; Ni 0.13 -2.12 -2.34; Ni 0.23 0.12 -3.70"}}, {"site_under_the_outermost_atoms_Å": 3.1, "the_guest_lies": "in the site", "formation_energy_eV": {"rev-vdW-DF2": 0.88, "RPBE": 0.94, "BEEF-vdW": 0.91, "r²SCAN+rVV10": 1.08, "range": "0.20 eV, 21% of their mean size", "signs": "agree"}, "energy_over_that_at_3.5_Å_eV": {"rev-vdW-DF2": -0.05, "RPBE": -0.09, "BEEF-vdW": -0.1, "r²SCAN+rVV10": -0.1, "range": "0.05 eV, of values near zero", "signs": "agree"}, "in_rev-vdW-DF2": {"move_off_the_site_Å": 0.18, "height_over_the_clean_face's_outermost_atoms_Å": -2.89, "nearest_neighbours_Å": {"Ni": [2.42, 2.48, 2.48, 2.48, 2.48, 2.5, 2.53, 2.62, 2.75, 2.75]}, "bader_charge_e": 1.35, "largest_move_of_a_film_atom_Å": 0.34, "it_and_its_neighbours_Å": "Hf 0.00 0.00 -2.89; Ni -2.08 -1.10 -2.33; Ni -1.96 1.18 -3.85; Ni -0.13 -2.28 -3.85; Ni 1.73 -1.30 -1.67; Ni -0.10 2.16 -1.67; Ni 2.21 1.16 -2.97; Ni -0.17 -0.09 -0.37; Ni -0.24 -0.13 -5.50; Ni 0.32 2.30 -4.36; Ni 2.08 -1.03 -4.36"}}, {"site_under_the_outermost_atoms_Å": 3.5, "the_guest_lies": "in the site", "formation_energy_eV": {"rev-vdW-DF2": 0.94, "RPBE": 1.02, "BEEF-vdW": 1.02, "r²SCAN+rVV10": 1.17, "range": "0.23 eV, 22% of their mean size", "signs": "agree"}, "in_rev-vdW-DF2": {"move_off_the_site_Å": 0.12, "height_over_the_clean_face's_outermost_atoms_Å": -3.61, "nearest_neighbours_Å": {"Ni": [2.47, 2.49, 2.49, 2.5, 2.5, 2.5, 2.5, 2.65, 2.65, 2.68]}, "bader_charge_e": 1.37, "largest_move_of_a_film_atom_Å": 0.26, "it_and_its_neighbours_Å": "Hf 0.00 0.00 -3.61; Ni 2.18 1.15 -3.70; Ni -2.07 1.13 -2.80; Ni -0.23 -2.34 -2.80; Ni -2.10 -1.11 -4.40; Ni 1.60 -1.47 -4.86; Ni -0.31 2.15 -4.86; Ni -0.40 -0.21 -1.15; Ni 2.02 -1.11 -2.31; Ni 0.22 2.30 -2.31; Ni -0.27 -0.15 -6.27"}}], "doubts": ["Some of these results are doubtful; see the notes after them."], "notes_on_the_results": {"doubts": ["The clean slab may be a magnet, as its test with spin gave no usable energy.", "The state at 3.1 Å isn't the lowest that was found. A structure with one of the film's atoms moved by over 1.5 Å lies 0.11 eV lower, in rev-vdW-DF2 on the structures' mesh, and such structures weren't sought for themselves.", "The state at 3.5 Å isn't the lowest that was found. A structure with one of the film's atoms moved by over 1.5 Å lies 0.69 eV lower, in rev-vdW-DF2 on the structures' mesh, and such structures weren't sought for themselves."]}, "run_times": ["rev-vdW-DF2 single points on a crystal at several volumes in VASP, 3 runs (2 to 12 atoms): 280 to 1,033 s each on 16 vCPUs (AMD EPYC, Intel Xeon).", "RPBE single points on a crystal at several volumes in VASP, 3 runs (2 to 12 atoms): 23 to 621 s each on 16 vCPUs (AMD EPYC).", "BEEF-vdW single points on a crystal at several volumes in VASP, 3 runs (2 to 12 atoms): 395 to 1,097 s each on 16 vCPUs (AMD EPYC).", "r²SCAN+rVV10 single points on a crystal at several volumes in VASP, 3 runs (2 to 12 atoms): 334 to 1,146 s each on 16 vCPUs (AMD EPYC, Intel Xeon).", "a search with the learned potential PET-MAD, 4 runs (60 atoms): 59 to 92 s each on 16 vCPUs (AMD EPYC).", "rev-vdW-DF2 relaxation of a slab in VASP, with the learned potential PET-MAD choosing the steps, 7 runs (60 atoms): 646 to 1,276 s each on 16 vCPUs (AMD EPYC, Intel Xeon).", "rev-vdW-DF2 single point on a slab in VASP, with Bader's charges by critic2, 4 runs (60 atoms): 460 to 837 s each on 16 vCPUs (AMD EPYC).", "RPBE, BEEF-vdW and r²SCAN+rVV10 single points on a slab in VASP, 4 runs (60 atoms): 2,902 to 3,978 s each on 16 vCPUs (AMD EPYC, Intel Xeon).", "rev-vdW-DF2 test for spin in VASP, 4 runs (60 atoms): 5,041 to 10,643 s each on 16 vCPUs (AMD EPYC, Intel Xeon)."]}